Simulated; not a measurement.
{"formula": "Co5PtTe12", "space_group": "C2/m", "property": "relaxed structure and formation energy", "method": {"name": "r²SCAN+rVV10", "program": "dft", "known_error": "On layered crystals in our tests, it missed measured formation enthalpies by 0.08 eV per atom and volumes by 1.9% on average. Its competing phases and elements may have used any of our builds. Put on one zero, their energies agreed within 0.13 meV per atom in nine of ten, but about one magnetic run in fifty ended in another state."}, "notes": ["A learned potential took the relaxation's first steps, and DFT finished it. No distortion of lower symmetry was looked for, except any that an order of spins or orbitals brings, so the crystal may be unstable against one.", "The values with spin–orbit coupling rest on a further run, with no atom moved. All the others leave it out.", "The hull is built from a list of measured and predicted phases of these elements, in the same method. Most of those were relaxed by a learned potential and then loosely by DFT, which in a few left the potential's cell as it was.", "In our tests the cohesive energies of 22 transition metals missed by 0.4 eV per atom on average, and a compound carries its elements' errors in proportion.", "The states at the Fermi level are averaged over about 0.1 eV.", "A label such as Co1 counts that element's sites, in the structure's order.", "The formation energy is relative to ferromagnetic fcc Co (lower in r²SCAN+rVV10 than its usual form), fcc Pt and trigonal Te.", "Our list of phases has no other structure of this formula, so none was compared."], "structure": {"cell": {"a": 6.517, "b": 11.297, "c": 11.707, "beta": 100.8}, "sites": [["Co", "2a", 0, 0, 0], ["Co", "4g", 0, 0.3323, 0], ["Co", "4h", 0, 0.1667, 0.5], ["Pt", "2d", 0, 0.5, 0.5], ["Te", "4i", 0.1095, 0, 0.3799], ["Te", "4i", 0.2951, 0, 0.8856], ["Te", "8j", 0.1344, 0.3251, 0.3799], ["Te", "8j", 0.2053, 0.1666, 0.1151]], "relaxed_in": "r²SCAN+rVV10", "before_relaxation": {"source": "a calculated one from the Alexandria database", "space_group": "C2/m", "cell": {"a": 6.592, "b": 11.399, "c": 11.783, "beta": 100.69}, "sites": [["Co", "2a", 0, 0, 0], ["Co", "4g", 0, 0.3317, 0], ["Co", "4h", 0, 0.1667, 0.5], ["Pt", "2d", 0, 0.5, 0.5], ["Te", "4i", 0.109, 0, 0.3804], ["Te", "4i", 0.296, 0, 0.8869], ["Te", "8j", 0.1364, 0.3242, 0.3805], ["Te", "8j", 0.2048, 0.1665, 0.1144]]}}, "values": {"formation_energy_eV_per_atom": -0.201, "energy_above_hull_meV_per_atom": 33, "cohesive_energy_eV_per_atom": 3.6, "band_gap_eV": 0.0, "states_at_fermi_level_per_eV_per_atom": 0.42, "unenhanced_sommerfeld_coefficient_mJ_per_K2_per_mol_of_atoms": 0.99, "density_g_per_cm3": 7.93, "volume_Å3_per_atom": 23.52, "magnetic_order": "none", "formation_energy_with_spin_orbit_eV_per_atom": -0.198, "band_gap_with_spin_orbit_eV": 0.0, "states_at_fermi_level_with_spin_orbit_per_eV_per_atom": 0.44, "dimensions_of_bonding": 2, "is_polar": false, "nearest_neighbours_Å": {"Co–Te": 2.53, "Pt–Te": 2.67}, "neighbours": {"Co1, Co2 and Co3": "6 Te at 2.53 to 2.55 Å [CoTe₆ octahedron, angles 84 to 96°]", "Pt": "6 Te at 2.67 Å [PtTe₆ octahedron, angles 84 to 96°]", "Te1 and Te3": "2 Co at 2.53 Å and 1 Pt at 2.67 Å", "Te2 and Te4": "3 Co at 2.54 to 2.55 Å"}, "shortest_distances_of_other_pairs_Å": {"Co–Co": 3.75, "Co–Pt": 3.76}, "lowest_mixture_of_other_formulas": [{"formula": "CoTe2", "space_group": "Pnnm", "share_of_atoms": 0.75, "formation_energy_eV_per_atom": -0.192, "structure_is_from": "the Materials Project"}, {"formula": "CoPt2Te6", "space_group": "P-31m", "share_of_atoms": 0.25, "formation_energy_eV_per_atom": -0.358, "structure_is_by_analogy": true}], "energy_above_that_mixture_meV_per_atom": 33}, "notes_on_the_results": {"notes": ["Through their 6 Te, Co1 and Co2 each share edges with 6 Co. Through its 6 Te, Co3 shares edges with 3 Co and 3 Pt. Through its 6 Te, Pt shares edges with 6 Co.", "The strongest bonds, judged by their lengths, form layers, and the shortest contact between those is Te–Te at 3.68 Å.", "No lower state came from starting with parallel or opposed spins."]}, "run_times": {"relaxation_and_ground_state": ["The learned potential PET-OMat, first guess at the structure, which DFT may not use (18 atoms): 8 s on 4 vCPUs (AMD EPYC).", "r²SCAN+rVV10 single point, 19 runs: from 20 s (18 atoms, 147 k-points, light settings) to 2.4 min (36 atoms, 48 k-points, spin-polarised, light settings) on 16 vCPUs, summing to 17 min.", "r²SCAN+rVV10 relaxation, 2 runs (18 atoms): 51 s (108 k-points, 7 steps) and 91 s (252 k-points, 4 steps) on 16 vCPUs (Intel Xeon).", "r²SCAN+rVV10 single point with band energies (18 atoms, 120 k-points, bands at 159 k-points): 47 s on 16 vCPUs (Intel Xeon).", "r²SCAN+rVV10 single point with density of states (18 atoms, 54 k-points, 432-point k-mesh for the density of states): 15 s on 16 vCPUs (AMD EPYC).", "r²SCAN+rVV10+SOC single point with density of states (18 atoms, 54 k-points, 432-point k-mesh for the density of states): 2.5 min on 16 vCPUs (Intel Xeon).", "Together these used 6.1 vCPU-hours."]}}